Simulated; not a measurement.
{"material": "amorphous Mg₀.₈Si₀.₂O₀.₇₃N₀.₃₁ on monolayer MoS₂", "family": "amorphous insulators on monolayer channels", "design": {"channel": "MoS2", "host": "Mg", "guest": "Si", "share": 0.2, "nitrogen": 0.3}, "what": "band alignment of amorphous Mg₀.₈Si₀.₂O₀.₇₃N₀.₃₁ and monolayer MoS₂, as the mean of 16 stacks", "method": "A stack is periodic, with one perfect trigonal prismatic sheet of 12 formula units between the two faces of a film of the insulator. The film was melted and quenched alone by the learned potential PET-MAD, with every mass set to 25 u, and four hydrogens on each face, which extra anions balance (two H₂O in an oxide). Restraints kept it within 21 Å, the anions apart, and each hydrogen on an anion near its face. That potential, with D3's dispersion, laid the sheet on the film and set the stack's height. Then r²SCAN+rVV10 relaxed its atoms for up to about eight steps at Γ, and r²SCAN at one other k-point lined up the sheet and the film's middle by the potentials at their atoms. The insulator's edges are medians over 6 cells of the glass alone, which PET-MAD quenched and r²SCAN relaxed. They are from PBE0 with 1/ε∞ of exact exchange, in one snapshot of PET-MAD's zero-point and 300 K vibrations. The sheet is cut from the 2H crystal, as r²SCAN+rVV10 relaxes that. Its edges are the free sheet's in HSE06, each moved as spin–orbit coupling moves r²SCAN's. The code is our DFT code, but for the crystal, the spin–orbit shifts and the glass's ε∞, which are VASP's. The optical permittivity is from r²SCAN in VASP.", "check_against_measurements": {"summary": "This method failed its check, against 20 barriers for holes by photoemission on MoS₂ and WS₂ of one or more layers. A change of insulator was 1.31 eV off (root mean square), where 0.5 was allowed and predicting no change gives 1.28. The values were 1.0 eV off, and the worst, one each of TiO₂ and ZnO, 2.5 eV. Three changes of channel on silica were 0.95 eV off, against 0.57. Six conduction edges by internal photoemission were from 0.4 eV too low to 1.4 eV too high. These figures are from before hydrogen was tethered to the anions in the melt. The channel's gap, which the barrier for electrons subtracts, is unchecked, as are the density, the permittivity and the bonds.", "properties": {}}, "caveats": ["The barriers rest on the dipoles of the film's faces, which the potential and the assumed amount of hydrogen set, and the standard errors leave that out. The potential feels no long-range field, and nothing keeps a film unpolarised. So a stack's barriers are for the film's middle, between faces whose own can differ by 2 eV. An insulator that is grown on a sheet may meet it quite differently, and its screening of the sheet's gap isn't included.", "A stack has a gap if r²SCAN gives it over 0.3 eV at its one k-point. The others are averaged in, and the mean is unsound if they are the majority.", "By our own rule, a cell is partly crystallised if its cations' strongest Bragg peak is over half a perfect crystal's. Glassy ones have 0.15 to 0.4 of it, and some lie between.", "The hybrid's gaps of these glasses can miss those of real films by about 2 eV either way. Silica's is 9.9 eV against a measured 8.9 (Afanas'ev and Stesmans, 2000).", "The quick quench leaves defects in some films, such as molecules of water, or silicon with under four anions."], "percent_of_stacks_with_a_gap": 31.25, "channel_gap_ev": 2.088, "values": {"electron_barrier_ev": null, "hole_barrier_ev": null, "insulator_gap_ev": 4.531, "density_g_cm3": 2.821, "optical_permittivity": 3.196}, "standard_errors_of_sampling": {"electron_barrier_ev": 0.09, "hole_barrier_ev": 0.083, "insulator_gap_ev": 0.022, "density_g_cm3": 0.019, "optical_permittivity": 0.009}, "standard_deviation_between_stacks_ev": 0.32, "with_the_glass_edges_from": {"r2scan": {"electron_barrier_ev": null, "hole_barrier_ev": null}, "hse06": {"electron_barrier_ev": null, "hole_barrier_ev": null}, "dielectric_dependent_pbe0_at_rest": {"electron_barrier_ev": null, "hole_barrier_ev": null}}, "partly_crystallised_but_counted_with_the_rest": {"stacks": "0 of 16", "cells_of_the_glass": "0 of 6"}, "estimate_for_four_sheets": {"how": "No such stack was calculated. Four free sheets' edges are placed by the potentials at their outermost sheet's atoms, in the monolayer's line-up. They are from a 6×6 k-mesh, which can widen the gap by about 0.1 eV.", "electron_barrier_ev": null, "hole_barrier_ev": null, "channel_gap_ev": 1.541}, "definitions": "The barrier for holes is the channel's valence edge less the insulator's, and that for electrons is the insulator's conduction edge less the channel's. By our own rule, the glass's valence edge passes over one filled level for every 20 anions, which in oxides usually puts it 0.2 to 0.7 eV under the highest, and with nitrogen can put it further. Its conduction edge passes over up to as many empty levels that are spread over fewer than ten atoms.", "notes_on_the_results": {"why_null": "Most of this design's stacks have no gap, so charge can cross their interfaces and pin the line-up. The mean barriers are left null, as are those of each stack with no gap."}, "run_times": ["r²SCAN and HSE06 on the channel in our DFT code, 2 runs (3 to 12 atoms): 8 to 30 s each on 16 vCPUs (AMD EPYC, Intel Xeon).", "melt, quench and vibrations of the glass with PET-MAD, 6 runs (133 atoms): 2,337 to 3,149 s each on 4 vCPUs (AMD EPYC).", "r²SCAN relaxation of the glass in our DFT code, 6 runs (133 atoms): 149 to 361 s each on 16 vCPUs (AMD EPYC, Intel Xeon).", "levels of the glass in our DFT code, once with HSE06 and twice with dielectric-dependent PBE0, 6 runs (133 atoms): 225 to 472 s each on 16 vCPUs (AMD EPYC, Intel Xeon).", "melt and quench of the film with PET-MAD, 16 runs (161 atoms): 2,232 to 3,647 s each on 4 vCPUs (AMD EPYC).", "relaxation of the sheet on the film with PET-MAD and D3, 16 runs (197 atoms): 511 to 706 s each on 4 vCPUs (AMD EPYC).", "r²SCAN+rVV10 relaxation of the stack in our DFT code, 16 runs (197 atoms): 86 to 236 s each on 16 vCPUs (AMD EPYC, Intel Xeon)."]}